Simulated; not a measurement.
{"formula": "Mg3ZrRh2", "space_group": "Amm2", "property": "optical response and colour of a metal", "method": {"name": "r²SCAN", "program": "dft", "known_error": "In our tests on 21 metals, its reflectance near 633 nm missed the measured one by 4 percentage points in the median, but by 19 to 28 in copper, TiN and AuAl₂, and in an earlier test by 38 in VN."}, "notes": ["The spectrum is that of independent particles, without local fields or spin–orbit coupling. The free electrons' damping isn't calculated, but taken as 0.1 eV. The transitions between bands are smeared by 0.1 eV, and their lifetimes, which would smooth peaks and dips, are left out.", "A reflectance is a flat surface's at normal incidence, and the colour is that of its mirror reflection in daylight. They and ε are means over polarisations. The film is free-standing and has that mean ε, and the sunlight is AM1.5G. The sphere is far smaller than the wavelength, and a value for a range is a mean over photon energy. The dip is the lowest clear local minimum from 390 to 750 nm, and its place is only rough.", "The lowest plasmon is taken as the first energy at which ε₁ rises through zero with an ε₂ under 2, or under 5 if that zero is sharp. The strongest peak of energy loss can lie far higher. Over 8 eV ε₁ often grazes zero, so the plasmon can be many eV wide, and another zero could have counted. Its energy hasn't been tested against measurement."], "values": {"unscreened_plasma_energy_of_free_electrons_eV": 1.94, "least_unscreened_plasma_energy_over_polarisations_eV": 1.79, "polarisation_of_plasmon_and_onset": "along c", "lowest_plasmon_eV": 12.92, "interband_onset_eV": null, "reflectance_percent": {"450 nm": 50, "550 nm": 51, "633 nm": 52, "650 nm": 53}, "permittivity_at_633_nm": {"ε1": 0.42, "ε2": 19}, "dip_in_reflectance": {"wavelength_nm": 450, "reflectance_percent": 50}, "interband_ε2": {"0.5 eV": 82, "0.75 eV": 55, "1 eV": 40, "1.25 eV": 32, "1.5 eV": 23, "2 eV": 18, "3 eV": 16, "5 eV": 7.8}, "colour_CIELAB": {"L*": 77, "a*": 0, "b*": 1, "C*": 1}, "sunlight_absorbed_by_an_opaque_piece_percent": 43, "daylight_through_a_10_nm_film_percent": 24, "width_of_hyperbolic_range_eV": 0.0, "absorption_of_a_small_sphere_in_water_um2_per_um3": {"400 to 700 nm": 15, "700 to 1350 nm": 5.3}, "mean_interband_ε2_from_800_to_2500_nm": 44}, "structure": {"cell": {"a": 4.434, "b": 4.473, "c": 10.87}, "sites": [["Mg", "2a", 0, 0, 0], ["Mg", "2a", 0, 0, 0.2835], ["Mg", "2b", 0.5, 0, 0.4906], ["Zr", "2b", 0.5, 0, 0.776], ["Rh", "2a", 0, 0, 0.64], ["Rh", "2b", 0.5, 0, 0.1398]], "relaxed_in": "r²SCAN", "starting_structure": "a calculated one from the Open Quantum Materials Database"}, "ground_state": {"method": "r²SCAN", "program": "dft", "energy_above_hull_meV_per_atom": 100, "magnetic_order": "none"}, "notes_on_the_results": {"notes": ["The free electrons' plasma energy is 1.94 eV (1.9 along a, 1.8 along b and 2.1 along c). The plasmon is given for light polarised along c, where the crystal conducts best. That polarisation's ε₁ first rises through zero at 0.16 eV, but with an ε₂ of 126 that is too damped to count as a plasmon. The lowest zero that is sharp, or has little loss, is the plasmon at 12.92 eV.", "For light polarised along c, the ε₂ of the transitions between bands is already over 1 at 0.3 eV, the lowest energy that is looked at, so no onset is given. A clear window, in which it stays under 1 just above the plasmon, is looked for only where the plasmon lies under 5 eV.", "The absorption of a small sphere of it in water has no strong, clear peak between 0.5 and 5 eV, but rises to 65 μm² per μm³ by 5 eV. The sphere's plasmon needs ε₁ near −3.5 and a small ε₂.", "From 2.33 eV to 3.12 eV, ε₁ is negative for one polarisation and positive for another, and that is the widest of several such stretches. But to count as hyperbolic it has to be larger in size than ε₂ in both, and no such range is 0.05 eV wide. Within that stretch it comes nearest at 2.72 eV, where ε is 2.0 + 14i along a, 2.9 + 16i along b and −4.2 + 15i along c."]}, "run_times": {"this_property": ["r²SCAN single point with independent-particle optics (6 atoms, 576 k-points, 288-point k-mesh for the optics, 87 bands, k·p interpolation between the k-points): 76 s on 4 vCPUs (AMD EPYC)."]}}